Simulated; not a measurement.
{"material": "amorphous Zr₂Al₂O₇", "defect": "W in place of Zr", "method": "These results are calculated by density functional theory, in the hybrid HSE06 unless a key names another functional. The film is modelled by 6 periodic cells, with no surface, which were chosen from 8 for a low energy and a wide gap. First the learned potential PET-MAD-S 1.6 quenched them from the melt at about 60 K/ps, with springs to keep hot anions from pairing. r²SCAN then aged each by keeping whichever of over 100 local disturbances lowered it, and r²SCAN+rVV10 relaxed it to zero stress. Plain r²SCAN then relaxed its atoms once more. Each site is a random Zr atom of a cell. The film only relaxes about the defect, and isn't melted or annealed with it, so an impurity that was there during growth may be bonded otherwise. Our plane-wave PAW DFT code relaxed each charge at fixed volume and spin, first in r²SCAN (500 eV) from distorted starts and from the neighbouring charges' structures, and then in HSE06 (450 eV) from the best of those, at Γ. Spin–orbit coupling and zero-point motion are left out. Charged cells have Kumagai and Oba's correction, and vertical levels that of Gake et al., both in our own code, with the film's dielectric constants from perturbation theory in r²SCAN, at Γ in one to three of its cells.", "known_error": "In our tests, mostly on vacancies, H and main-group guests in oxides and nitrides, a site's thermodynamic level in HSE06 moved by 0.05 eV in VASP at the same structures (root mean square), by 0.2 in a cell four times as large, and by 0.2 with 60% more starts, which moved a mean of six sites by 0.1. Most hardly moved, and a few by 1 eV or more. Those starts moved HSE06's vertical levels by 0.4 eV, and formation energies in both HSE06 and r²SCAN by 0.2, apart from two sites in Si₃N₄. Where we compared them, HSE06's gaps of such cells lay from about 1.5 eV under measured ones (SiO₂ and AlN) to about 1 over (Nb₂O₅), so whether a level near an edge is in a real film's gap isn't settled.", "check_against_measurements": "In HSE06, eleven vertical levels in amorphous oxides were 0.9 eV from measured absorption, photoemission and detrapping energies (root mean square), which misses our bar of 0.6, though an absorption also has the attraction that these leave out. The error in a change was 1.2 eV, against 2.1 for predicting none. HSE06's thermodynamic levels in two silicate glasses failed against redox potentials in melts: under 80% of pairs were in order, and changes were worse than predicting none. A melt compensates each charge and these cells don't, and the errors follow the defect's charge, by about 1 eV for each unit.", "definitions": "A level is the Fermi level at which two relaxed charges are equal in energy, whatever barrier lies between them. A vertical level keeps the atoms of its first charge, and has no attraction between electron and hole. Each method's edges are its own highest filled and lowest empty levels of the same cell with nothing added. They can be tail states, and they and the film's own traps can lie on the miscoordinated atoms that a fast quench leaves. U is the level at which a charge gains an electron less that at which it loses one. It is given only at sites where every carrier is on or beside the defect, and the spin on the W changes in both steps with no bond between anions made or broken, so its mean needn't be the difference of the mean levels. A carrier counts as spread if under about half of it lies in a sphere of 15 atoms' volume. So small a cell can't hold a shallow, hydrogen-like state. A state with no unpaired electron is spin-restricted. Each method has its own state of each charge, which is the lowest that it found, except that one with a spread carrier has to be 0.7 eV lower to count, and one with a carrier trapped elsewhere 0.5 eV. Charges that weren't tried can be lower, as the film itself can trap further carriers. A bond is any contact within 0.45 Å of the covalent radii's sum that no third atom bridges at over 80°. Formation energies have the Fermi level at the method's own valence edge, and exchange atoms with bcc W and ω-Zr. They leave out what the glass itself gained, where undoing the defect shows a gain. If the W held all the change, its formal valence would be the charge plus 4.", "charges_tried": ["+2", "+1", "0", "−1"], "sites": 6, "levels": [{"charges": "+2/+1", "above_valence_edge_in_hse06_ev": {"mean": 2.89, "standard_deviation": 0.1, "sites": 6}, "below_conduction_edge_in_hse06_ev": {"mean": 2.38, "standard_deviation": 0.29, "sites": 6}, "above_valence_edge_by_site_in_hse06_ev": [2.83, 2.98, 2.89, 2.99, 2.92, 2.72], "above_valence_edge_in_r2scan_ev": {"mean": 2.24, "standard_deviation": 0.11, "sites": 6}}, {"charges": "+1/0", "above_valence_edge_in_hse06_ev": {"mean": 3.66, "standard_deviation": 0.27, "sites": 6}, "below_conduction_edge_in_hse06_ev": {"mean": 1.62, "standard_deviation": 0.36, "sites": 6}, "above_valence_edge_by_site_in_hse06_ev": [3.41, 3.69, 3.34, 4.09, 3.61, 3.8], "above_valence_edge_in_r2scan_ev": {"mean": 2.9, "standard_deviation": 0.29, "sites": 6}}, {"charges": "0/−1", "above_valence_edge_in_hse06_ev": {"mean": 4.38, "standard_deviation": 0.51, "sites": 6}, "below_conduction_edge_in_hse06_ev": {"mean": 0.89, "standard_deviation": 0.44, "sites": 6}, "above_valence_edge_by_site_in_hse06_ev": [4.47, 4.79, 4.08, 5.05, 3.62, 4.3], "above_valence_edge_in_r2scan_ev": {"mean": 3.57, "standard_deviation": 0.45, "sites": 6}}], "vertical_levels": [{"from_charge": "+2", "to_charge": "+1", "above_valence_edge_in_hse06_ev": {"mean": 4.01, "standard_deviation": 0.07, "sites": 6}, "below_conduction_edge_in_hse06_ev": {"mean": 1.26, "standard_deviation": 0.3, "sites": 6}, "above_valence_edge_by_site_in_hse06_ev": [3.87, 3.99, 4.08, 4.06, 4.05, 4.0]}, {"from_charge": "+1", "to_charge": "+2", "above_valence_edge_in_hse06_ev": {"mean": 1.68, "standard_deviation": 0.23, "sites": 6}, "below_conduction_edge_in_hse06_ev": {"mean": 3.59, "standard_deviation": 0.3, "sites": 6}, "above_valence_edge_by_site_in_hse06_ev": [1.68, 1.96, 1.41, 1.89, 1.7, 1.43]}, {"from_charge": "+1", "to_charge": "0", "above_valence_edge_in_hse06_ev": {"mean": 4.84, "standard_deviation": 0.25, "sites": 6}, "below_conduction_edge_in_hse06_ev": {"mean": 0.43, "standard_deviation": 0.4, "sites": 6}, "above_valence_edge_by_site_in_hse06_ev": [4.42, 4.73, 4.84, 5.07, 4.83, 5.13]}, {"from_charge": "0", "to_charge": "+1", "above_valence_edge_in_hse06_ev": {"mean": 2.48, "standard_deviation": 0.35, "sites": 6}, "below_conduction_edge_in_hse06_ev": {"mean": 2.79, "standard_deviation": 0.41, "sites": 6}, "above_valence_edge_by_site_in_hse06_ev": [2.38, 2.61, 2.14, 3.12, 2.31, 2.31]}, {"from_charge": "0", "to_charge": "−1", "above_valence_edge_in_hse06_ev": {"mean": 5.54, "standard_deviation": 0.15, "sites": 3}, "below_conduction_edge_in_hse06_ev": {"mean": -0.19, "standard_deviation": 0.12, "sites": 3}, "above_valence_edge_by_site_in_hse06_ev": [5.69, null, 5.38, null, null, 5.54], "notes_on_hse06": ["At 3 of the 6 sites it lies within the conduction band.", "At 3 of the 6 sites there is no value, as a carrier lay away from the defect, the orbital nearest the gap wasn't the defect's, the changed state wasn't found on it, or a calculation failed. The mean leaves such sites out."]}, {"from_charge": "−1", "to_charge": "0", "above_valence_edge_in_hse06_ev": {"mean": 3.15, "standard_deviation": 0.47, "sites": 6}, "below_conduction_edge_in_hse06_ev": {"mean": 2.12, "standard_deviation": 0.46, "sites": 6}, "above_valence_edge_by_site_in_hse06_ev": [3.02, 3.5, 2.85, 3.89, 2.57, 3.08]}], "u_by_charge_in_hse06_ev": {"+1": {"mean": 0.77, "standard_deviation": 0.27, "sites": 6}, "0": {"mean": 0.73, "standard_deviation": 0.42, "sites": 6}}, "states_in_hse06": [{"charge": "+2", "sites_where_it_is_the_lowest_of_the_charges_tried_somewhere_in_the_gap": 6, "sites_by_unpaired_electrons": {"0": 6}, "bonds_of_the_added_W": {"O": {"mean_number": 6.3, "mean_length_angstrom": 1.96}}, "formation_energy_in_r2scan_ev": {"mean": 0.95, "standard_deviation": 0.42, "sites": 6}}, {"charge": "+1", "sites_by_where_its_carriers_lie": {"on or beside the defect": 6}, "sites_where_it_is_the_lowest_of_the_charges_tried_somewhere_in_the_gap": 6, "sites_by_unpaired_electrons": {"1": 6}, "sites_by_element_with_most_spin": {"W": 6}, "spin_on_the_added_W_where_the_state_has_unpaired_electrons": {"mean": 0.74, "standard_deviation": 0.02, "sites": 6}, "bonds_of_the_added_W": {"O": {"mean_number": 6.0, "mean_length_angstrom": 1.99}}, "formation_energy_in_r2scan_ev": {"mean": 3.19, "standard_deviation": 0.36, "sites": 6}}, {"charge": "0", "sites_by_where_its_carriers_lie": {"on or beside the defect": 6}, "sites_where_it_is_the_lowest_of_the_charges_tried_somewhere_in_the_gap": 6, "sites_by_unpaired_electrons": {"2": 6}, "sites_by_element_with_most_spin": {"W": 6}, "spin_on_the_added_W_where_the_state_has_unpaired_electrons": {"mean": 1.46, "standard_deviation": 0.02, "sites": 6}, "bonds_of_the_added_W": {"O": {"mean_number": 6.3, "mean_length_angstrom": 2.08}}, "formation_energy_in_r2scan_ev": {"mean": 6.09, "standard_deviation": 0.24, "sites": 6}}, {"charge": "−1", "sites_by_where_its_carriers_lie": {"on or beside the defect": 6}, "sites_where_it_is_the_lowest_of_the_charges_tried_somewhere_in_the_gap": 6, "sites_by_unpaired_electrons": {"3": 4, "1": 2}, "sites_by_element_with_most_spin": {"W": 6}, "spin_on_the_added_W_where_the_state_has_unpaired_electrons": {"mean": 1.65, "standard_deviation": 0.72, "sites": 6}, "bonds_of_the_added_W": {"O": {"mean_number": 5.7, "mean_length_angstrom": 2.08}}, "formation_energy_in_r2scan_ev": {"mean": 9.66, "standard_deviation": 0.56, "sites": 6}}], "film": {"cells": 6, "atoms_in_a_cell": {"Al": 20, "O": 70, "Zr": 20}, "atoms_of_all_its_cells_by_number_of_bonds_in_r2scan": {"Al": {"4": 47, "5": 56, "6": 17}, "O": {"2": 7, "3": 295, "4": 111, "5": 7}, "Zr": {"5": 6, "6": 38, "7": 58, "8": 18}}, "density_in_r2scan_rvv10_g_per_cm3": 4.6, "static_dielectric_constant_in_r2scan": 15.85, "electronic_dielectric_constant_in_r2scan": 3.96, "gap_in_hse06_ev": 5.27, "gap_in_r2scan_ev": 4.08, "cells_found_to_trap_one_hole_stably_with_nothing_added_in_hse06": "6 of 6", "level_of_that_hole_above_valence_edge_in_hse06_ev": {"mean": 0.92, "standard_deviation": 0.11, "sites": 6}, "cells_found_to_trap_one_electron_stably_with_nothing_added_in_hse06": "6 of 6", "level_of_that_electron_above_valence_edge_in_hse06_ev": {"mean": 4.69, "standard_deviation": 0.18, "sites": 6}}, "run_times": ["a batch of r²SCAN relaxations in our DFT code, 111 runs (110 atoms): 10 to 495 s each on 16 vCPUs (AMD EPYC, Intel Xeon).", "a batch of HSE06 relaxations in our DFT code, 41 runs (110 atoms): 35 to 638 s each on 16 vCPUs (AMD EPYC).", "a batch of HSE06 single points in our DFT code, 6 runs (110 atoms): 287 to 625 s each on 16 vCPUs (AMD EPYC, Intel Xeon)."]}